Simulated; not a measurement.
{"formula": "SnSe", "space_group": "Pnma", "property": "infrared spectrum", "method": {"name": "r²SCAN+rVV10, from the harmonic vibrations at Γ and the Born charges, with the response to a field in r²SCAN", "program": "dft", "known_error": "In our tests of r²SCAN on 200 measured infrared and Raman lines of 41 crystals, half of the frequencies were within 1.6% and nine in ten within 7%, soft ones worst, but no intensity was compared with a measurement."}, "notes": ["The lines are at their harmonic, transverse frequencies. Stability away from Γ wasn't calculated. Only some are described one by one, mostly the strongest. Intensities are areas, averaged over directions and for a mole of the formula as it's written. A relative one has the largest as 100, and is null where symmetry forbids the line. Brackets give the direction of the field that is absorbed. Only the main shares of the kinetic energy are given. A line with no motion named may still stretch bonds.", "The values leave out spin–orbit coupling."], "caution": "The crystal's structure or ground state is in some doubt; see the notes after the results.", "values": {"infrared_active_lines": 7, "strongest_line_cm-1": 117, "its_intensity_km_per_mol": 307, "total_intensity_km_per_mol": 794, "highest_polar_longitudinal_frequency_cm-1": 190, "lines": [{"frequency_cm-1": 35, "symmetry": "Ag", "relative_intensity": null, "raman_active": true, "kinetic_energy": "Sn 69%, Se 31%"}, {"frequency_cm-1": 77, "symmetry": "B1u (∥ c)", "relative_intensity": 7, "raman_active": false, "kinetic_energy": "Sn 64%, Se 36%"}, {"frequency_cm-1": 117, "symmetry": "B2u (∥ b)", "relative_intensity": 100, "raman_active": false, "kinetic_energy": "Se 60%, Sn 40%", "motion": "stretches Sn–Se"}, {"frequency_cm-1": 136, "symmetry": "B3u (∥ a)", "relative_intensity": 77, "raman_active": false, "kinetic_energy": "Se 61%, Sn 39%", "motion": "stretches Sn–Se"}, {"frequency_cm-1": 144, "symmetry": "B1u (∥ c)", "relative_intensity": 46, "raman_active": false, "kinetic_energy": "Sn 50%, Se 50%", "motion": "stretches Sn–Se"}, {"frequency_cm-1": 150, "symmetry": "B1u (∥ c)", "relative_intensity": 18, "raman_active": false, "kinetic_energy": "Se 74%, Sn 26%", "motion": "stretches Sn–Se"}, {"frequency_cm-1": 158, "symmetry": "B3u (∥ a)", "relative_intensity": 9, "raman_active": false, "kinetic_energy": "Se 72%, Sn 28%", "motion": "stretches Sn–Se"}, {"frequency_cm-1": 193, "symmetry": "B2g", "relative_intensity": null, "raman_active": true, "kinetic_energy": "Se 65%, Sn 35%", "motion": "stretches Sn–Se"}], "all_absorbing_lines_cm-1": [61, 77, 117, 136, 144, 150, 158], "their_relative_intensities": [1, 7, 100, 77, 46, 18, 9]}, "structure": {"cell": {"a": 11.528, "b": 4.121, "c": 4.576}, "sites": [["Sn", "4c", 0.1179, 0.25, 0.1161], ["Se", "4c", 0.3536, 0.25, 0.0145]], "relaxed_in": "r²SCAN+rVV10", "starting_structure": "a calculated one from the Materials Project"}, "ground_state": {"method": "r²SCAN+rVV10", "program": "dft", "energy_above_hull_meV_per_atom": 0, "magnetic_order": "none"}, "notes_on_the_results": {"notes": ["By symmetry, the optical modes are 4Ag + 2B1g + 4B2g + 2B3g, seen in Raman spectra alone; 3B1u + B2u + 3B3u, seen in infrared spectra alone; and 2Au, seen in neither.", "The measured lines, matched by symmetry and order, are from Sriv et al. (arXiv:2007.09362).", "The Born charges, as means over directions and each element's atoms, are 3.54 for Sn and −3.54 for Se.", "The remaining notes are on the crystal's structure and ground state.", "At its size, the gap in r²SCAN+rVV10 is typically 20 to 40% too narrow, by our tests, and can be under half the real one."]}, "run_times": {"this_property": ["r²SCAN+rVV10 finite-difference Γ-point phonons with their ground state (8 atoms, 100 k-points): 4.2 min on 16 vCPUs (Intel Xeon).", "r²SCAN DFPT permittivity and Born charges with their ground state (8 atoms, 100 k-points, 1,008-point k-mesh for the field's response in a reduced basis): 3.1 min on 16 vCPUs (Intel Xeon).", "Together these used 1.9 vCPU-hours."]}}